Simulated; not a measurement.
{"material": "AlAs₀.₆₈₇₅P₀.₃₁₂₅/MgS₀.₈₇₅Te₀.₁₂₅ on Ge(110)", "family": "junctions between semiconductors of different families", "design": {"substrate": "Ge", "face": "110", "first": "AlAs0.6875P0.3125", "second": "MgS0.875Te0.125"}, "junction": "AlAs₀.₆₈₇₅P₀.₃₁₂₅/MgS₀.₈₇₅Te₀.₁₂₅ on Ge(110)", "substrate": "Ge", "face": "110", "method": "VASP. Each layer is strained to the substrate's lattice and relaxed in r²SCAN+rVV10. Its band edges are HSE06's, plus the shift that spin–orbit coupling gives the valence edge in r²SCAN. A superlattice of the two, relaxed in r²SCAN, lines them up. An alloy's conduction edge is the centre of its lowest unfolded valley. Its valence edge comes from the centre of its cell's three top levels, split again by the standard three-band formula, with its parents' calculated splitting under this strain and the cell's own strength of spin–orbit coupling.", "check_against_measurements": {"summary": "Against 14 measured junctions between families, the barrier for holes missed by 0.38 eV on average and by up to 0.75. Ten have germanium or its tin alloy as one side, six of them from one laboratory, and all ten steps came out too large in size. Only two join a III–V to a II–VI, and both came out about 0.2 eV too small. The other two, with silicon and copper chloride, came out 0.6 eV too small, and silicon-rich layers were left out of these rules after that was seen. Ten were measured on (001), where the offset depends on the interface's make-up, and all were calculated on (110). Barriers for electrons missed by 0.34 on average, their changes were no better than predicting none, and the gaps weren't scored.", "properties": {"barrier for holes": {"bar": "missed, with values 0.38 eV off on average against a bar of 0.34, though its error in a change is 0.17 where predicting no change has 0.49", "least_change_taken_as_resolved": "0.65 eV"}}, "failed": {"barrier for electrons": "an error in a change of 0.34 eV, against a bar of 0.17 and 0.33 for predicting no change"}}, "limits": "The atoms are at rest and the interfaces abrupt. Each layer is taken as coherent and uniform, whether or not it could be grown so. This method's gaps are mostly too small, by up to about 0.3 eV in cubic III–V compounds, 0.5 in cubic II–VI ones and 0.9 in ZnO, so it can close a narrow gap that is really open. Real interfaces between families mix and dope each other, which is left out. Against the centre of the top levels in cells of 256 atoms, in r²SCAN without spin–orbit coupling, an alloy's valence edge was mostly within 0.04 eV, but up to 0.12 too low in alloys of very unlike anions, whose highest, partly localised level lay up to 0.18 above it. The small cell also mixes the valleys, so the conduction edge can lie 0.3 eV above the cell's lowest level, and is then uncertain by about 0.1.", "definition": "A barrier is the step in energy that a carrier meets in passing from the first layer into the second, as the mean of the superlattice's two interfaces. For electrons it is the second layer's conduction edge less the first's, and for holes the first layer's valence edge less the second's.", "barriers_eV": {"HSE06": {"electrons": 0.252, "holes": 1.274}, "HSE06 with spin–orbit coupling": {"electrons": 0.252, "holes": 1.204}}, "alignment_as_calculated": "of type I, with both carriers in the first layer, though its smaller barrier is near enough to zero for the method's error to change the type", "first_layer": {"material": "AlAs0.6875P0.3125", "cell": "one special quasirandom structure of 32 atoms", "unstrained_a_by_Vegards_law_A": 5.602, "mean_strain_in_plane_percent": 0.86, "strain_along_growth_axis_percent": -0.51, "mean_tensile_stress_in_plane_GPa": 1.5, "mean_bond_lengths_A": {"Al–As": 2.455, "Al–P": 2.395}, "band_gap_eV": {"HSE06": 2.038, "HSE06 with spin–orbit coupling": 1.984}, "HSE06_valleys_above_conduction_edge_eV": {"X": [0.0, 0.0, 0.02], "Δ": [0.15, 0.15, 0.17], "L": [0.86, 0.85, 0.98, 0.98], "Γ": [1.02]}, "splitting_of_top_two_valence_bands_from_its_parents_under_this_strain_eV": 0.074, "small_cells_own_highest_level_above_the_valence_edge_eV": 0.009, "structure_before_relaxing": {"cell_A": [[7.99, 0.0, 0.0], [0.0, 11.3, 0.0], [0.0, 0.0, 7.882]], "symbols": ["Al", "As", "Al", "As", "Al", "P", "Al", "As", "Al", "As", "Al", "As", "Al", "As", "Al", "P", "Al", "As", "Al", "As", "Al", "As", "Al", "As", "Al", "As", "Al", "P", "Al", "P", "Al", "P"], "positions_A": [[0.0, 0.0, 0.985], [0.0, 1.412, 2.956], [1.998, 2.825, 2.956], [1.998, 4.238, 0.985], [0.0, 0.0, 4.926], [0.0, 1.412, 6.897], [1.998, 2.825, 6.897], [1.998, 4.238, 4.926], [0.0, 5.65, 0.985], [0.0, 7.062, 2.956], [1.998, 8.475, 2.956], [1.998, 9.888, 0.985], [0.0, 5.65, 4.926], [0.0, 7.062, 6.897], [1.998, 8.475, 6.897], [1.998, 9.888, 4.926], [3.995, 0.0, 0.985], [3.995, 1.412, 2.956], [5.993, 2.825, 2.956], [5.993, 4.238, 0.985], [3.995, 0.0, 4.926], [3.995, 1.412, 6.897], [5.993, 2.825, 6.897], [5.993, 4.238, 4.926], [3.995, 5.65, 0.985], [3.995, 7.062, 2.956], [5.993, 8.475, 2.956], [5.993, 9.888, 0.985], [3.995, 5.65, 4.926], [3.995, 7.062, 6.897], [5.993, 8.475, 6.897], [5.993, 9.888, 4.926]]}, "structure_after_relaxing": {"cell_A": [[7.99, 0.0, 0.0], [0.0, 11.3, 0.0], [0.0, 0.0, 7.882]], "symbols": ["Al", "As", "Al", "As", "Al", "P", "Al", "As", "Al", "As", "Al", "As", "Al", "As", "Al", "P", "Al", "As", "Al", "As", "Al", "As", "Al", "As", "Al", "As", "Al", "P", "Al", "P", "Al", "P"], "positions_A": [[-0.043, -0.017, 0.938], [-0.007, 1.38, 2.963], [2.002, 2.807, 2.955], [2.0, 4.243, 0.97], [-0.003, -0.052, 4.973], [-0.008, 1.379, 6.888], [1.954, 2.762, 6.897], [2.0, 4.242, 4.942], [0.0, 5.666, 0.983], [-0.008, 7.105, 2.962], [1.994, 8.517, 2.999], [1.996, 9.894, 0.972], [-0.006, 5.657, 4.929], [-0.007, 7.107, 6.891], [2.04, 8.472, 6.856], [1.997, 9.894, 4.943], [4.038, -0.043, 0.982], [4.002, 1.382, 2.965], [5.988, 2.816, 2.962], [5.991, 4.243, 0.97], [3.997, -0.078, 4.93], [4.001, 1.386, 6.889], [6.035, 2.77, 6.89], [5.99, 4.243, 4.942], [3.995, 5.694, 0.936], [4.003, 7.102, 2.962], [5.997, 8.552, 2.958], [5.994, 9.89, 0.97], [4.002, 5.685, 4.975], [4.004, 7.104, 6.89], [5.952, 8.507, 6.894], [5.993, 9.892, 4.941]]}}, "second_layer": {"material": "MgS0.875Te0.125", "cell": "one special quasirandom structure of 32 atoms", "unstrained_a_by_Vegards_law_A": 5.748, "mean_strain_in_plane_percent": -1.7, "strain_along_growth_axis_percent": 1.59, "mean_tensile_stress_in_plane_GPa": -1.4, "mean_bond_lengths_A": {"Mg–S": 2.447, "Mg–Te": 2.691}, "band_gap_eV": {"HSE06": 3.563, "HSE06 with spin–orbit coupling": 3.439}, "HSE06_valleys_above_conduction_edge_eV": {"Γ": [0.0], "X": [0.3, 0.3, 0.23], "Δ": [0.49, 0.5, 0.43], "L": [1.71, 1.69, 1.54, 1.52]}, "splitting_of_top_two_valence_bands_from_its_parents_under_this_strain_eV": 0.12, "small_cells_own_highest_level_above_the_valence_edge_eV": 0.092, "structure_before_relaxing": {"cell_A": [[7.99, 0.0, 0.0], [0.0, 11.3, 0.0], [0.0, 0.0, 8.213]], "symbols": ["Mg", "S", "Mg", "S", "Mg", "S", "Mg", "S", "Mg", "S", "Mg", "S", "Mg", "S", "Mg", "S", "Mg", "S", "Mg", "S", "Mg", "Te", "Mg", "S", "Mg", "S", "Mg", "S", "Mg", "S", "Mg", "Te"], "positions_A": [[0.0, 0.0, 1.027], [0.0, 1.412, 3.08], [1.998, 2.825, 3.08], [1.998, 4.238, 1.027], [0.0, 0.0, 5.133], [0.0, 1.412, 7.187], [1.998, 2.825, 7.187], [1.998, 4.238, 5.133], [0.0, 5.65, 1.027], [0.0, 7.062, 3.08], [1.998, 8.475, 3.08], [1.998, 9.888, 1.027], [0.0, 5.65, 5.133], [0.0, 7.062, 7.187], [1.998, 8.475, 7.187], [1.998, 9.888, 5.133], [3.995, 0.0, 1.027], [3.995, 1.412, 3.08], [5.993, 2.825, 3.08], [5.993, 4.238, 1.027], [3.995, 0.0, 5.133], [3.995, 1.412, 7.187], [5.993, 2.825, 7.187], [5.993, 4.238, 5.133], [3.995, 5.65, 1.027], [3.995, 7.062, 3.08], [5.993, 8.475, 3.08], [5.993, 9.888, 1.027], [3.995, 5.65, 5.133], [3.995, 7.062, 7.187], [5.993, 8.475, 7.187], [5.993, 9.888, 5.133]]}, "structure_after_relaxing": {"cell_A": [[7.99, 0.0, 0.0], [0.0, 11.3, 0.0], [0.0, 0.0, 8.258]], "symbols": ["Mg", "S", "Mg", "S", "Mg", "S", "Mg", "S", "Mg", "S", "Mg", "S", "Mg", "S", "Mg", "S", "Mg", "S", "Mg", "S", "Mg", "Te", "Mg", "S", "Mg", "S", "Mg", "S", "Mg", "S", "Mg", "Te"], "positions_A": [[0.002, 0.026, 1.036], [0.025, 1.451, 3.065], [1.992, 2.905, 3.092], [1.988, 4.253, 1.062], [0.157, 0.177, 5.159], [0.018, 1.445, 7.256], [1.838, 3.036, 7.228], [1.968, 4.287, 5.132], [0.042, 5.661, 1.047], [0.035, 6.98, 3.069], [1.972, 8.44, 3.09], [1.956, 9.819, 1.062], [-0.003, 5.729, 5.156], [0.043, 6.997, 7.261], [2.0, 8.499, 7.23], [1.947, 9.808, 5.131], [3.993, -0.143, 1.205], [3.968, 1.464, 3.054], [5.995, 2.854, 3.097], [6.032, 4.271, 1.068], [3.823, 0.02, 4.986], [3.985, 1.432, 7.265], [6.16, 3.02, 7.223], [6.018, 4.283, 5.124], [3.99, 5.618, 1.029], [3.946, 6.976, 3.065], [5.996, 8.276, 2.926], [6.031, 9.82, 1.059], [3.995, 5.676, 5.162], [3.954, 6.99, 7.255], [5.991, 8.328, 7.396], [6.028, 9.801, 5.137]]}}, "superlattice_before_relaxing": {"cell_A": [[7.99, 0.0, 0.0], [0.0, 11.3, 0.0], [0.0, 0.0, 32.28]], "symbols": ["Al", "As", "Al", "As", "Al", "P", "Al", "As", "Al", "As", "Al", "As", "Al", "As", "Al", "P", "Al", "As", "Al", "As", "Al", "As", "Al", "As", "Al", "As", "Al", "P", "Al", "P", "Al", "P", "Al", "As", "Al", "As", "Al", "P", "Al", "As", "Al", "As", "Al", "As", "Al", "As", "Al", "P", "Al", "As", "Al", "As", "Al", "As", "Al", "As", "Al", "As", "Al", "P", "Al", "P", "Al", "P", "Mg", "S", "Mg", "S", "Mg", "S", "Mg", "S", "Mg", "S", "Mg", "S", "Mg", "S", "Mg", "S", "Mg", "S", "Mg", "S", "Mg", "Te", "Mg", "S", "Mg", "S", "Mg", "S", "Mg", "S", "Mg", "Te", "Mg", "S", "Mg", "S", "Mg", "S", "Mg", "S", "Mg", "S", "Mg", "S", "Mg", "S", "Mg", "S", "Mg", "S", "Mg", "S", "Mg", "Te", "Mg", "S", "Mg", "S", "Mg", "S", "Mg", "S", "Mg", "Te"], "positions_A": [[7.948, 11.283, 0.938], [7.984, 1.38, 2.963], [2.002, 2.807, 2.955], [2.0, 4.243, 0.97], [7.988, 11.248, 4.973], [7.983, 1.379, 6.888], [1.954, 2.762, 6.897], [2.0, 4.242, 4.942], [0.0, 5.666, 0.983], [7.982, 7.105, 2.962], [1.994, 8.517, 2.999], [1.996, 9.894, 0.972], [7.984, 5.657, 4.929], [7.983, 7.107, 6.891], [2.04, 8.472, 6.856], [1.997, 9.894, 4.943], [4.038, 11.257, 0.982], [4.002, 1.382, 2.965], [5.988, 2.816, 2.962], [5.991, 4.243, 0.97], [3.997, 11.222, 4.93], [4.001, 1.386, 6.889], [6.035, 2.77, 6.89], [5.99, 4.243, 4.942], [3.995, 5.694, 0.936], [4.003, 7.102, 2.962], [5.997, 8.552, 2.958], [5.994, 9.89, 0.97], [4.002, 5.685, 4.975], [4.004, 7.104, 6.89], [5.952, 8.507, 6.894], [5.993, 9.892, 4.941], [7.948, 11.283, 8.82], [7.984, 1.38, 10.846], [2.002, 2.807, 10.838], [2.0, 4.243, 8.852], [7.988, 11.248, 12.855], [7.983, 1.379, 14.771], [1.954, 2.762, 14.779], [2.0, 4.242, 12.824], [0.0, 5.666, 8.865], [7.982, 7.105, 10.844], [1.994, 8.517, 10.881], [1.996, 9.894, 8.854], [7.984, 5.657, 12.811], [7.983, 7.107, 14.773], [2.04, 8.472, 14.738], [1.997, 9.894, 12.825], [4.038, 11.257, 8.865], [4.002, 1.382, 10.847], [5.988, 2.816, 10.844], [5.991, 4.243, 8.852], [3.997, 11.222, 12.812], [4.001, 1.386, 14.771], [6.035, 2.77, 14.772], [5.99, 4.243, 12.824], [3.995, 5.694, 8.818], [4.003, 7.102, 10.844], [5.997, 8.552, 10.84], [5.994, 9.89, 8.852], [4.002, 5.685, 12.857], [4.004, 7.104, 14.772], [5.952, 8.507, 14.776], [5.993, 9.892, 12.823], [0.002, 0.026, 16.8], [0.025, 1.451, 18.829], [1.992, 2.905, 18.856], [1.988, 4.253, 16.826], [0.157, 0.177, 20.923], [0.018, 1.445, 23.021], [1.838, 3.036, 22.992], [1.968, 4.287, 20.896], [0.042, 5.661, 16.811], [0.035, 6.98, 18.833], [1.972, 8.44, 18.854], [1.956, 9.819, 16.826], [7.987, 5.729, 20.92], [0.043, 6.997, 23.025], [2.0, 8.499, 22.994], [1.947, 9.808, 20.896], [3.993, 11.157, 16.97], [3.968, 1.464, 18.818], [5.995, 2.854, 18.862], [6.032, 4.271, 16.833], [3.823, 0.02, 20.75], [3.985, 1.432, 23.029], [6.16, 3.02, 22.987], [6.018, 4.283, 20.889], [3.99, 5.618, 16.793], [3.946, 6.976, 18.83], [5.996, 8.276, 18.69], [6.031, 9.82, 16.824], [3.995, 5.676, 20.926], [3.954, 6.99, 23.02], [5.991, 8.328, 23.16], [6.028, 9.801, 20.901], [0.002, 0.026, 25.058], [0.025, 1.451, 27.087], [1.992, 2.905, 27.114], [1.988, 4.253, 25.084], [0.157, 0.177, 29.181], [0.018, 1.445, 31.279], [1.838, 3.036, 31.25], [1.968, 4.287, 29.154], [0.042, 5.661, 25.069], [0.035, 6.98, 27.091], [1.972, 8.44, 27.112], [1.956, 9.819, 25.084], [7.987, 5.729, 29.178], [0.043, 6.997, 31.283], [2.0, 8.499, 31.252], [1.947, 9.808, 29.153], [3.993, 11.157, 25.228], [3.968, 1.464, 27.076], [5.995, 2.854, 27.12], [6.032, 4.271, 25.09], [3.823, 0.02, 29.008], [3.985, 1.432, 31.287], [6.16, 3.02, 31.245], [6.018, 4.283, 29.147], [3.99, 5.618, 25.051], [3.946, 6.976, 27.087], [5.996, 8.276, 26.948], [6.031, 9.82, 25.081], [3.995, 5.676, 29.184], [3.954, 6.99, 31.277], [5.991, 8.328, 31.418], [6.028, 9.801, 29.159]]}, "superlattice_after_relaxing": {"cell_A": [[7.99, 0.0, 0.0], [0.0, 11.3, 0.0], [0.0, 0.0, 32.28]], "symbols": ["Al", "As", "Al", "As", "Al", "P", "Al", "As", "Al", "As", "Al", "As", "Al", "As", "Al", "P", "Al", "As", "Al", "As", "Al", "As", "Al", "As", "Al", "As", "Al", "P", "Al", "P", "Al", "P", "Al", "As", "Al", "As", "Al", "P", "Al", "As", "Al", "As", "Al", "As", "Al", "As", "Al", "P", "Al", "As", "Al", "As", "Al", "As", "Al", "As", "Al", "As", "Al", "P", "Al", "P", "Al", "P", "Mg", "S", "Mg", "S", "Mg", "S", "Mg", "S", "Mg", "S", "Mg", "S", "Mg", "S", "Mg", "S", "Mg", "S", "Mg", "S", "Mg", "Te", "Mg", "S", "Mg", "S", "Mg", "S", "Mg", "S", "Mg", "Te", "Mg", "S", "Mg", "S", "Mg", "S", "Mg", "S", "Mg", "S", "Mg", "S", "Mg", "S", "Mg", "S", "Mg", "S", "Mg", "S", "Mg", "Te", "Mg", "S", "Mg", "S", "Mg", "S", "Mg", "S", "Mg", "Te"], "positions_A": [[7.959, 11.359, 0.998], [7.983, 1.524, 2.971], [1.995, 2.949, 2.992], [1.98, 4.384, 1.029], [7.987, 11.397, 5.001], [7.984, 1.526, 6.921], [1.953, 2.91, 6.949], [2.002, 4.378, 4.985], [0.012, 5.776, 1.047], [7.977, 7.259, 2.989], [1.984, 8.667, 3.041], [1.971, 9.959, 0.977], [7.983, 5.787, 4.949], [7.982, 7.244, 6.915], [2.038, 8.617, 6.902], [1.998, 10.043, 4.988], [4.024, 11.251, 1.129], [4.0, 1.527, 2.988], [5.993, 2.969, 2.968], [6.007, 4.398, 0.984], [3.996, 11.378, 4.973], [3.999, 1.534, 6.934], [6.034, 2.918, 6.938], [5.986, 4.375, 4.973], [3.979, 5.745, 1.024], [4.004, 7.261, 2.977], [6.004, 8.71, 3.053], [6.017, 9.999, 1.08], [4.001, 5.829, 4.993], [4.003, 7.245, 6.917], [5.953, 8.649, 6.95], [5.99, 10.047, 5.02], [7.949, 11.431, 8.857], [7.985, 1.527, 10.883], [2.003, 2.953, 10.899], [2.0, 4.387, 8.908], [7.991, 11.407, 12.9], [7.991, 1.497, 14.822], [1.96, 2.825, 14.787], [2.002, 4.39, 12.896], [0.001, 5.81, 8.899], [7.982, 7.244, 10.881], [1.993, 8.659, 10.946], [1.995, 10.034, 8.91], [7.989, 5.812, 12.86], [7.988, 7.218, 14.838], [2.035, 8.564, 14.775], [1.996, 10.042, 12.904], [4.037, 11.401, 8.906], [4.003, 1.527, 10.886], [5.989, 2.966, 10.919], [5.991, 4.386, 8.911], [3.997, 11.375, 12.855], [3.998, 1.49, 14.826], [6.034, 2.832, 14.818], [5.991, 4.391, 12.923], [3.995, 5.838, 8.849], [4.004, 7.245, 10.873], [5.999, 8.695, 10.88], [5.996, 10.036, 8.901], [3.999, 5.843, 12.894], [4.0, 7.235, 14.806], [5.958, 8.568, 14.713], [5.997, 10.047, 12.853], [0.014, -0.05, 16.809], [0.036, 1.324, 18.868], [1.997, 2.766, 18.828], [2.004, 4.083, 16.743], [0.16, 0.012, 20.928], [0.02, 1.305, 23.006], [1.854, 2.889, 22.946], [1.973, 4.16, 20.857], [0.013, 5.508, 16.748], [0.04, 6.82, 18.788], [1.988, 8.277, 18.792], [2.002, 9.757, 16.8], [7.988, 5.593, 20.884], [0.041, 6.86, 22.991], [2.005, 8.343, 22.948], [1.95, 9.644, 20.841], [3.993, 11.214, 16.818], [3.972, 1.343, 18.803], [6.005, 2.705, 18.87], [5.991, 4.079, 16.793], [3.836, -0.164, 20.681], [3.987, 1.264, 22.961], [6.148, 2.866, 22.943], [6.022, 4.154, 20.864], [3.987, 5.557, 16.696], [3.958, 6.817, 18.796], [6.0, 8.119, 18.533], [5.997, 9.774, 16.71], [4.001, 5.54, 20.9], [3.961, 6.852, 22.99], [5.992, 8.196, 23.094], [6.044, 9.621, 20.786], [0.011, -0.12, 25.038], [0.021, 1.297, 27.073], [1.983, 2.751, 27.054], [1.975, 4.112, 25.036], [0.144, -0.002, 29.159], [0.003, 1.307, 31.267], [1.823, 2.957, 31.21], [1.959, 4.158, 29.082], [0.024, 5.52, 25.034], [0.034, 6.844, 27.054], [1.975, 8.291, 27.037], [1.964, 9.68, 25.025], [7.979, 5.595, 29.144], [0.024, 6.905, 31.281], [2.001, 8.409, 31.202], [1.949, 9.658, 29.064], [3.996, 11.019, 25.182], [3.975, 1.323, 27.032], [6.007, 2.715, 27.054], [6.017, 4.131, 25.035], [3.836, -0.159, 28.937], [3.981, 1.34, 31.184], [6.157, 2.937, 31.164], [6.019, 4.159, 29.053], [3.973, 5.478, 25.018], [3.95, 6.835, 27.058], [5.998, 8.14, 26.906], [6.034, 9.68, 25.032], [3.994, 5.529, 29.161], [3.965, 6.892, 31.269], [5.984, 8.287, 31.528], [6.026, 9.617, 29.152]]}, "run_times": ["r²SCAN+rVV10 relaxation of a strained layer in VASP, 2 runs (32 atoms): 1,460 to 4,444 s each on 16 vCPUs (AMD EPYC).", "r²SCAN and HSE06 levels of a strained layer in VASP, 2 runs (32 atoms): 518 to 929 s each on 16 vCPUs (AMD EPYC).", "r²SCAN levels of a strained layer, without and with spin–orbit coupling, in VASP, 2 runs (32 atoms): 321 to 543 s each on 16 vCPUs (AMD EPYC).", "r²SCAN relaxation of the superlattice in VASP (128 atoms): 3,199 s on 60 vCPUs (AMD EPYC)."]}